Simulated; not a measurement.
{"formula": "Rh2P", "space_group": "Fm-3m", "property": "optical response and colour of a metal", "method": {"name": "r²SCAN", "program": "dft", "known_error": "In our tests on 21 metals, its reflectance near 633 nm missed the measured one by 4 percentage points in the median, but by 19 to 28 in copper, TiN and AuAl₂, and in an earlier test by 38 in VN."}, "notes": ["The spectrum is that of independent particles, without local fields or spin–orbit coupling. The free electrons' damping isn't calculated, but taken as 0.1 eV. The transitions between bands are smeared by 0.1 eV, and their lifetimes, which would smooth peaks and dips, are left out.", "A reflectance is a flat surface's at normal incidence, and the colour is that of its mirror reflection in daylight. They and ε are means over polarisations. The film is free-standing and has that mean ε, and the sunlight is AM1.5G. The sphere is far smaller than the wavelength, and a value for a range is a mean over photon energy. The dip is the lowest clear local minimum from 390 to 750 nm, and its place is only rough.", "The lowest plasmon is taken as the first energy at which ε₁ rises through zero with an ε₂ under 2, or under 5 if that zero is sharp. The strongest peak of energy loss can lie far higher. Over 8 eV ε₁ often grazes zero, so the plasmon can be many eV wide, and another zero could have counted. Its energy hasn't been tested against measurement."], "structure": {"cell": {"a": 5.507}, "sites": [["Rh", "8c", 0.25, 0.25, 0.25], ["P", "4a", 0, 0, 0]], "relaxed_in": "r²SCAN", "starting_structure": "a measured one from the Crystallography Open Database"}, "values": {"unscreened_plasma_energy_of_free_electrons_eV": 6.85, "lowest_plasmon_eV": 22.04, "interband_onset_eV": null, "reflectance_percent": {"450 nm": 59, "550 nm": 49, "633 nm": 49, "650 nm": 49}, "permittivity_at_633_nm": {"ε1": 0.33, "ε2": 16}, "dip_in_reflectance": {"wavelength_nm": 530, "reflectance_percent": 48}, "interband_ε2": {"0.5 eV": 18, "0.75 eV": 11, "1 eV": 12, "1.25 eV": 14, "1.5 eV": 14, "2 eV": 15, "3 eV": 6.8, "5 eV": 13}, "colour_CIELAB": {"L*": 76, "a*": 3, "b*": -6, "C*": 7}, "sunlight_absorbed_by_an_opaque_piece_percent": 40, "daylight_through_a_10_nm_film_percent": 28, "absorption_of_a_small_sphere_in_water_um2_per_um3": {"400 to 700 nm": 20, "700 to 1350 nm": 7.5}, "mean_interband_ε2_from_800_to_2500_nm": 13}, "ground_state": {"method": "r²SCAN", "program": "dft", "energy_above_hull_meV_per_atom": 0, "magnetic_order": "none"}, "notes_on_the_results": {"notes": ["The mean ε₁ first rises through zero at 1.85 eV, but with an ε₂ of 15 that is too damped to count as a plasmon. The lowest zero that is sharp, or has little loss, is the plasmon at 22.04 eV.", "Up to 8 eV, the mean ε₂ of the transitions between bands has local peaks of 18 at 0.5 eV, 18 at 2.6 eV, 13 at 4.0 eV and 13 at 5.0 eV. It is already over 1 at 0.3 eV, the lowest energy that is looked at, so no onset is given. A clear window, in which it stays under 1 just above the plasmon, is looked for only where the plasmon lies under 5 eV.", "Between 0.5 and 5 eV, a small sphere of it in water absorbs with its most prominent peak at 3.00 eV, where its cross-section for each volume is 43 μm² per μm³ and ε is −1.6 + 7.0i. The sphere's plasmon needs ε₁ near −3.5 and a small ε₂."]}, "run_times": {"this_property": ["r²SCAN single point with independent-particle optics (3 atoms, 11×11×11 k-mesh, 24 empty bands): 27 s on 4 vCPUs (Intel Xeon)."]}}